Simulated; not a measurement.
{"formula": "CoF2", "space_group": "P4_2/mnm", "property": "relaxed structure and ground state", "method": {"name": "r²SCAN+U (U = 2.3 eV on Co)", "program": "dft", "in_general": "The crystal is relaxed with density functional theory in a plane-wave PAW code, using r²SCAN+U, with spin. That is r²SCAN, a meta-GGA functional, with Dudarev's U of 1.4 eV on Ti, 1 eV on V, 1 eV on Cr, 1.7 eV on Mn, 2.5 eV on Fe, 2.3 eV on Co, 2.4 eV on Ni, 2.7 eV on Mo and 3 eV on W. DFT starts from a learned potential's guess (PET-MAD or PET-OMat) where that lies near the starting structure, and from the starting structure too where the guess goes far. A few collinear magnetic orders are tried wherever a moment survives, and the relaxation keeps the starting symmetry unless such an order, or an order of the orbitals, lowers it. All this is at 0 K, for perfectly ordered crystals, without zero-point energy, spin–orbit coupling or long-range dispersion forces. Each U acts on the metal's d orbitals, made orthogonal to its neighbours' orbitals. Shinagawa et al. fitted the values to oxides' enthalpies and cathodes' voltages (2026, arXiv:2611.35542), and we refitted V's and Fe's to measured enthalpies, since theirs act on other orbitals and are too strong on these. With a U the d electrons can settle in several states. So where a magnetic ion's electrons have a choice of orbitals, or a magnet has little or no gap, the DFT code searches for the lowest state within the cell. Where its orbitals have less symmetry than the crystal, the atoms are free to follow. Bonding puts some charge into orbitals that are formally empty, most often under 0.4 of an electron for each orbital and spin, but up to about 0.75 in those that point at the anions around trivalent or tetravalent Mn or Ni. So a d shell's printed occupations add up to more than its ion's count, by about 0.3 for a divalent ion in an oxide, 1 for a trivalent one, 2 for a tetravalent one, and 2 to 4.5 where it is formally empty.", "caveats": ["The reference energies of O₂, F₂, Cl₂ and each metal with a U, and most values of U, were fitted to measured formation enthalpies, which may have included this crystal's."]}, "caution": "Some of these results are doubtful; see the notes after them.", "structure": {"cell": {"a": 4.689, "c": 3.189}, "sites": [["Co", "2a", 0, 0, 0], ["F", "4f", 0.3042, 0.3042, 0]], "relaxed_in": "r²SCAN+U (U = 2.3 eV on Co)", "starting_structure": "a measured one from the Crystallography Open Database", "before_relaxation": {"space_group": "P4_2/mnm", "cell": {"a": 4.696, "c": 3.179}, "sites": [["Co", "2a", 0, 0, 0], ["F", "4f", 0.3034, 0.3034, 0]]}}, "values": {"volume_Å3_per_atom": 11.69, "density_g_per_cm3": 4.59, "formation_energy_eV_per_atom": -2.363, "band_gap_eV": 3.83, "least_direct_gap_eV": 3.86, "magnetic_order": "antiferromagnetic", "net_spin_moment_μB_per_formula_unit": 0.0, "largest_atomic_spin_moment_μB": 2.64}, "measured": ["Measured at 293 K: a = 4.696 Å and c = 3.179 Å (O'Toole and Streltsov, Acta Crystallographica B, 2001; COD 2103614). The relaxed volume is the same. In the measured cell, the relaxed fractional coordinates put every atom within 0.01 Å of its measured place."], "notes_on_the_results": {"notes": ["Relaxed CoF₂: space group P4_2/mnm, 6 atoms in the primitive cell, 11.69 Å³ per atom, 4.59 g/cm³", "Neighbours: Co has 6 F (2 at 2.02 and 4 at 2.06 Å) [CoF₆ octahedron, angles 78 to 102°]. F has 3 Co (1 at 2.02 and 2 at 2.06 Å). The shortest Co–Co distance is 3.19 Å.", "Formation energy: −2.363 eV per atom, from Co's fitted energy and F₂'s fitted energy.", "Magnetism: antiferromagnetic, with no net moment. Spins are parallel out to 3.19 Å, and opposed in all of the Co–Co pairs at 3.68 Å and in none at 4.69 Å. The spins form alternating (100) layers, 2.3 Å apart. The moments within atomic spheres, whose radii are about 0.4 of each atom's shortest bond and so grow with it, are Co ±2.64 μB.", "This is the lowest state found from ten collinear starts. On the structure relaxed from parallel spins, rougher runs with fewer k-points give the states these energies in meV per Co, by the share of Co–Co pairs that are opposed: this order (none at 3.20 Å, all at 3.68 Å and none at 4.68 Å), −12.3; half at 3.20 Å, 3/4 at 3.68 Å and none at 4.68 Å, −10.1; all at 3.20 Å, half at 3.68 Å and half at 4.68 Å, −7.9; all at 3.20 Å, half at 3.68 Å and none at 4.68 Å, −7.6; parallel, 0. With each relaxed and with the full k-points, this state lies 12.5 meV per Co below parallel spins. The list leaves out further states, from −7.2 up.", "Occupations of the d shells' natural orbitals, out of 1 for each spin, with U = 2.3 eV on Co: Co, majority 1.00 × 5 and minority 1.00 × 2, 0.09, 0.08, 0.03.", "These electrons may settle in several states, and this is the lowest that a search found in this cell.", "Band gap (r²SCAN+U): 3.83 eV, indirect, from M to A. The least direct gap is 3.86 eV, at R."]}, "run_times": {"this_calculation": ["r²SCAN+U single point, 20 runs: from 3 s (6 atoms, 72 k-points, spin-polarised, light settings) to 17 s (24 atoms, 18 k-points, spin-polarised, light settings) on 4 vCPUs, summing to 3.0 min.", "r²SCAN+U search for the lowest filling of the orbitals, 2 runs (6 atoms, 45 k-points, spin-polarised, light settings): 2 to 15 s each on 4 vCPUs.", "r²SCAN+U relaxation (6 atoms, 175 k-points, spin-polarised, 6 steps): 21 s on 4 vCPUs (Intel Xeon).", "r²SCAN+U relaxation (6 atoms, 512 k-points, spin-polarised, 4 steps): 27 s on 16 vCPUs (AMD EPYC).", "r²SCAN+U single point with band energies, 2 runs (6 atoms, 512 k-points, spin-polarised): 15 s (bands at 55 k-points) and 17 s (bands at 166 k-points) on 4 vCPUs (AMD EPYC).", "Together these used 24 vCPU-minutes."]}}